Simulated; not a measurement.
{"formula": "HoNi4As2", "space_group": "P4_2/mnm", "property": "plasma frequency and Fermi velocity", "method": {"name": "r²SCAN", "program": "Our DFT code and BoltzTraP2 26.3.1", "known_error": "In our tests on 28 metals, its plasma frequencies missed the measured ones by 13% in the median and were mostly too high, most of all in the magnets Fe and FeSn, at 1.7 and 2.6 times the measured."}, "notes": ["BoltzTraP2 interpolated the bands from 700 irreducible k-points. The sums over the Fermi surface are at 300 K, without spin–orbit coupling. The plasma frequency is Drude's, unscreened. All electrons are taken to have one mean free path λ, which isn't calculated. Correlations that make electrons heavier are left out.", "The remaining notes are on the crystal's structure and ground state.", "Ho is calculated as trivalent, with its 4f electrons held in the core, so their moment and levels are left out. Its PAW file is pslibrary's, regenerated with an added f projector that was set by agreement with VASP."], "values": {"plasma_frequency_eV": 2.83, "rms_fermi_velocity_1e5_m_per_s": 2.56, "resistivity_times_mean_free_path_1e-16_ohm_m2": 17.7, "lowest_plasma_frequency_eV": 2.38, "highest_plasma_frequency_eV": 3.58, "resistivity_times_mean_free_path_along_best_axis_1e-16_ohm_m2": 11.8, "resistivity_times_mean_free_path_along_worst_axis_1e-16_ohm_m2": 23.5}, "structure": {"cell": {"a": 7.184, "c": 3.728}, "sites": [["Ho", "2a", 0, 0, 0], ["Ni", "8i", 0.1541, 0.5878, 0], ["As", "4f", 0.2818, 0.2818, 0]], "relaxed_in": "r²SCAN", "starting_structure": "a calculated one from the Materials Project"}, "ground_state": {"method": "r²SCAN", "program": "our DFT code", "energy_above_hull_meV_per_atom": 2, "magnetic_order_without_4f_moments": "none"}, "notes_on_the_results": {"notes": ["The plasma frequency is 2.38 eV in the ab plane and 3.58 along c, with a root mean square of 2.83. On their own k-mesh, these sums have 0.65 states per eV and atom at the Fermi level.", "The resistivity times λ is 23.5 × 10⁻¹⁶ Ω m² in the ab plane and 11.8 along c, with a harmonic mean of 17.7."]}, "run_times": {"this_property": ["Our DFT code, r²SCAN single point with band energies (14 atoms, 224 k-points, bands at 54 k-points): 27 s on 4 vCPUs (AMD EPYC).", "Our DFT code, r²SCAN single point with band energies, 6 runs (14 atoms, 224 k-points): from 8 s (bands at 120 k-points) to 35 s (bands at 700 k-points) on 16 vCPUs (AMD EPYC), summing to 2.3 min.", "BoltzTraP2, band interpolation and Boltzmann transport, 4 runs (14 atoms, 8 bands): from 3 s (54 irreducible k-points) to 6 s (700 irreducible k-points) on 4 vCPUs (AMD EPYC), summing to 16 s.", "Together these used 40 vCPU-minutes."]}}